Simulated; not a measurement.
{"formula": "C3H5N4NaO6", "space_group": "P2_1/c", "property": "electric field gradients and quadrupole couplings", "method": {"name": "r²SCAN+rVV10", "program": "dft", "known_error": "In our tests on 74 crystals, 83 quadrupole couplings of various elements lay typically 10% from the measured ones, and within 25% four times in five, though small ones can be far off."}, "notes": ["The gradients are for atoms at rest. Vzz is the tensor's principal value of largest size. A coupling is the size of eQVzz/h, for the isotope's tabulated quadrupole moment Q (Stone, IAEA, INDC(NDS)-0833, 2021). A site's number counts its element's sites in the structure's order.", "Our tests had no ²H, and no ¹⁴N in a molecule. Where water or a CH₃, NH₃ or NH₄ group turns, a measured coupling is an average, and can be far smaller.", "The remaining notes are on the crystal's structure and ground state.", "The gap in r²SCAN+rVV10 is typically 20 to 30% too narrow, by our tests."], "caution": "Some of these results are doubtful; see the notes after them.", "values": {"sites": {"Na": {"Vzz_1e21_V_per_m2": 0.7, "asymmetry": 0.7, "Vzz_axis": "at 85° to its shortest bond (to O)", "isotope": "23Na", "quadrupole_coupling_size_MHz": 1.77, "highest_NQR_line_MHz": 0.953}, "C1": {"Vzz_1e21_V_per_m2": -2.29, "asymmetry": 0.15}, "C2": {"Vzz_1e21_V_per_m2": -2.82, "asymmetry": 0.21}, "C3": {"Vzz_1e21_V_per_m2": -2.48, "asymmetry": 0.44}, "O1": {"Vzz_1e21_V_per_m2": 21.2, "asymmetry": 0.89, "isotope": "17O", "quadrupole_coupling_size_MHz": 13.1, "highest_NQR_line_MHz": 3.53}, "O2": {"Vzz_1e21_V_per_m2": 21.3, "asymmetry": 0.88, "isotope": "17O", "quadrupole_coupling_size_MHz": 13.2, "highest_NQR_line_MHz": 3.55}, "O3": {"Vzz_1e21_V_per_m2": 21.7, "asymmetry": 0.69, "isotope": "17O", "quadrupole_coupling_size_MHz": 13.5, "highest_NQR_line_MHz": 3.75}, "O4": {"Vzz_1e21_V_per_m2": 21.6, "asymmetry": 0.84, "isotope": "17O", "quadrupole_coupling_size_MHz": 13.4, "highest_NQR_line_MHz": 3.62}, "O5": {"Vzz_1e21_V_per_m2": 21.2, "asymmetry": 0.78, "isotope": "17O", "quadrupole_coupling_size_MHz": 13.1, "highest_NQR_line_MHz": 3.6}, "O6": {"Vzz_1e21_V_per_m2": 21.9, "asymmetry": 0.78, "isotope": "17O", "quadrupole_coupling_size_MHz": 13.6, "highest_NQR_line_MHz": 3.72}, "N1": {"Vzz_1e21_V_per_m2": 3.01, "asymmetry": 0.75, "isotope": "14N", "quadrupole_coupling_size_MHz": 1.49, "highest_NQR_line_MHz": 1.39}, "N2": {"Vzz_1e21_V_per_m2": 2.98, "asymmetry": 0.92, "isotope": "14N", "quadrupole_coupling_size_MHz": 1.47, "highest_NQR_line_MHz": 1.44}, "N3": {"Vzz_1e21_V_per_m2": -0.26, "asymmetry": 0.92, "isotope": "14N", "quadrupole_coupling_size_MHz": 0.126, "highest_NQR_line_MHz": 0.124}, "N4": {"Vzz_1e21_V_per_m2": 0.17, "asymmetry": 0.86, "isotope": "14N", "quadrupole_coupling_size_MHz": 0.084, "highest_NQR_line_MHz": 0.081}, "H1": {"Vzz_1e21_V_per_m2": 2.79, "asymmetry": 0.09, "isotope": "2H", "quadrupole_coupling_size_MHz": 0.193, "highest_NQR_line_MHz": 0.149}, "H2": {"Vzz_1e21_V_per_m2": 2.78, "asymmetry": 0.08, "isotope": "2H", "quadrupole_coupling_size_MHz": 0.192, "highest_NQR_line_MHz": 0.148}, "H3": {"Vzz_1e21_V_per_m2": 2.42, "asymmetry": 0.15, "isotope": "2H", "quadrupole_coupling_size_MHz": 0.167, "highest_NQR_line_MHz": 0.132}, "H4": {"Vzz_1e21_V_per_m2": 2.58, "asymmetry": 0.14, "isotope": "2H", "quadrupole_coupling_size_MHz": 0.179, "highest_NQR_line_MHz": 0.14}, "H5": {"Vzz_1e21_V_per_m2": 2.98, "asymmetry": 0.09, "isotope": "2H", "quadrupole_coupling_size_MHz": 0.206, "highest_NQR_line_MHz": 0.159}}}, "structure": {"cell": {"a": 3.484, "b": 24.56, "c": 8.661, "beta": 94.59}, "sites": [["Na", "4e", 0.0049, 0.1985, 0.3069], ["C", "4e", -0.0038, 0.1199, 0.7462], ["C", "4e", 0.0607, 0.0317, 0.7925], ["C", "4e", 0.217, 0.0591, 0.9189], ["O", "4e", 0.1219, 0.7389, 0.932], ["O", "4e", 0.1433, 0.1016, 0.2472], ["O", "4e", 0.4648, 0.6883, 0.4103], ["O", "4e", 0.4962, 0.7328, 0.6281], ["O", "4e", 0.4823, 0.0514, 0.4134], ["O", "4e", 0.4975, 0.1397, 0.4345], ["N", "4e", 0.0747, 0.5704, 0.8125], ["N", "4e", 0.1729, 0.1136, 0.8873], ["N", "4e", 0.3617, 0.728, 0.4904], ["N", "4e", 0.3744, 0.0974, 0.3642], ["H", "4e", 0.0318, 0.5111, 0.2675], ["H", "4e", 0.0776, 0.658, 0.8104], ["H", "4e", 0.2253, 0.5627, 0.9187], ["H", "4e", 0.2768, 0.1444, 0.9607], ["H", "4e", 0.35, 0.0454, 0.0282]], "relaxed_in": "r²SCAN+rVV10", "starting_structure": "a measured one from the Crystallography Open Database"}, "ground_state": {"method": "r²SCAN+rVV10", "program": "dft", "energy_above_hull_meV_per_atom": 520, "magnetic_order": "none"}, "notes_on_the_results": {"notes": ["Where the asymmetry is near 1, Vzz's sign and axis say little.", "The remaining notes are on the crystal's structure and ground state.", "Its volume ends 6% smaller than in the measured structure from which it began. The calculation leaves out thermal and zero-point expansion."]}, "run_times": {"this_property": ["r²SCAN+rVV10 single point with electric field gradients (76 atoms, 48 k-points): 43 s on 16 vCPUs (AMD EPYC)."]}}